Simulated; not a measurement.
{"formula": "Co4PtIn5", "space_group": "P4/mmm", "property": "relaxed structure and formation energy", "method": {"name": "r²SCAN", "program": "dft", "known_error": "On magnetic metals in our tests, it missed measured formation enthalpies by 0.08 eV per atom and volumes by 2% on average. Its competing phases and elements may have used any of our builds. Put on one zero, their energies agreed within 0.13 meV per atom in nine of ten, but about one magnetic run in fifty ended in another state."}, "notes": ["A learned potential took the relaxation's first steps, and DFT finished it. No distortion of lower symmetry was looked for, except any that an order of spins or orbitals brings, so the crystal may be unstable against one.", "The values with spin–orbit coupling rest on a further run, with no atom moved and the spins started along c. All the others leave it out.", "The hull is built from a list of measured and predicted phases of these elements, in the same method. Most of those were relaxed by a learned potential and then loosely by DFT, which in a few left the potential's cell as it was.", "In our tests the cohesive energies of 22 transition metals missed by 0.4 eV per atom on average, and a compound carries its elements' errors in proportion.", "The states at the Fermi level are averaged over about 0.1 eV.", "A label such as Co1 counts that element's sites, in the structure's order.", "Our list of phases has no other structure of this formula, so none was compared.", "r²SCAN puts the magnetic metals Cr, Fe and Co too low in energy beside many of their compounds, so one that has been made can seem unstable, most of all where that element is among its competing phases. In our tests, the formation energies of CoSb, Co₂P, Zr₂Co, HfCo₂, FeGe, FeSi and Cr₃Si lay about 0.1 to 0.2 eV per atom above measured ones, but those of Pt's alloys with Cr or Fe (CrPt₃, FePt, FePt₃ and Fe₃Pt) lay about as far below.", "r²SCAN can give a metal moments that are too large, or that the real one lacks, and can choose the wrong order."], "caution": "Some of these results are doubtful; see the notes after them.", "values": {"formation_energy_eV_per_atom": 0.049, "energy_above_hull_meV_per_atom": 237, "cohesive_energy_eV_per_atom": 3.61, "band_gap_eV": 0.0, "states_at_fermi_level_per_eV_per_atom": 0.44, "unenhanced_sommerfeld_coefficient_mJ_per_K2_per_mol_of_atoms": 1.04, "density_g_per_cm3": 10.57, "volume_Å3_per_atom": 15.79, "magnetic_order": "antiferromagnetic", "kind_of_order_is_decided_in_this_method": true, "net_moment_μB_per_formula_unit": 0.0, "formation_energy_with_spin_orbit_eV_per_atom": 0.055, "band_gap_with_spin_orbit_eV": 0.0, "states_at_fermi_level_with_spin_orbit_per_eV_per_atom": 0.45, "dimensions_of_bonding": 3, "is_polar": false, "nearest_neighbours_Å": {"Co–In": 2.7, "Pt–In": 2.83}, "neighbours": {"Co1": "8 In (4 at 2.70 and 4 at 2.73 Å), 5 Co (1 at 3.13 and 4 at 3.16 Å) and 1 Pt at 3.26 Å", "Co2": "8 In (4 at 2.71 and 4 at 2.72 Å) and 6 Co (1 at 3.08, 1 at 3.13 and 4 at 3.16 Å)", "Pt": "8 In at 2.83 Å, 4 Pt at 3.16 Å and 2 Co at 3.26 Å", "In1": "8 Co at 2.71 Å and 6 In (2 at 3.10 and 4 at 3.16 Å)", "In2": "4 Co at 2.70 Å, 4 Pt at 2.83 Å and 5 In (1 at 3.09 and 4 at 3.16 Å)", "In3": "8 Co (4 at 2.72 and 4 at 2.73 Å) and 6 In (1 at 3.09, 1 at 3.10 and 4 at 3.16 Å)"}, "lowest_mixture_of_other_formulas": [{"formula": "PtIn4", "space_group": "R-3m", "share_of_atoms": 0.5, "formation_energy_eV_per_atom": -0.373, "structure_is_from": "our own calculations"}, {"formula": "Co", "share_of_atoms": 0.367}, {"formula": "CoIn3", "space_group": "P4_2/mnm", "share_of_atoms": 0.133, "formation_energy_eV_per_atom": -0.011, "structure_is_from": "the Materials Project"}], "energy_above_that_mixture_meV_per_atom": 237}, "structure": {"cell": {"a": 3.157, "c": 15.84}, "sites": [["Co", "2g", 0, 0, 0.2056], ["Co", "2g", 0, 0, 0.4029], ["Pt", "1a", 0, 0, 0], ["In", "1d", 0.5, 0.5, 0.5], ["In", "2h", 0.5, 0.5, 0.1095], ["In", "2h", 0.5, 0.5, 0.3045]], "relaxed_in": "r²SCAN", "before_relaxation": {"source": "a guess, made by putting other elements into a known structure and scaling its cell", "space_group": "P4/mmm", "cell": {"a": 3.04, "c": 16.482}, "sites": [["Co", "2g", 0, 0, 0.2152], ["Co", "2g", 0, 0, 0.4058], ["Pt", "1a", 0, 0, 0], ["In", "1d", 0.5, 0.5, 0.5], ["In", "2h", 0.5, 0.5, 0.1193], ["In", "2h", 0.5, 0.5, 0.3106]]}}, "notes_on_the_results": {"notes": ["The formation energy is relative to ferromagnetic fcc Co (lower in r²SCAN than its usual form), fcc Pt and tetragonal In.", "In its magnetic order, a distortion strains the crystal by up to 1.8%, which is averaged out in the structure that is given."]}, "run_times": {"relaxation_and_ground_state": ["The learned potential PET-OMat, first guess at the structure, which DFT may not use (10 atoms): 9 s on 4 vCPUs (AMD EPYC).", "r²SCAN single point, 11 runs (10 atoms): from 11 s (64 k-points, spin-polarised) to 32 s (324 k-points, spin-polarised, light settings) on 4 vCPUs (AMD EPYC), summing to 4.2 min.", "r²SCAN single point, 29 runs (spin-polarised): from 11 s (20 atoms, 162 k-points, light settings) to 81 s (40 atoms, 128 k-points, light settings) on 16 vCPUs (AMD EPYC), summing to 12 min.", "r²SCAN relaxation, 8 runs (spin-polarised): from 17 s (10 atoms, 288 k-points, 6 steps) to 66 s (20 atoms, 288 k-points, 4 steps) on 16 vCPUs (AMD EPYC), summing to 4.2 min.", "r²SCAN single point (20 atoms, 196 k-points, spin-polarised, light settings): 23 s on 16 vCPUs (AMD EPYC).", "r²SCAN single point with band energies (20 atoms, 288 k-points, bands at 167 k-points, spin-polarised): 42 s on 16 vCPUs (AMD EPYC).", "r²SCAN single point with density of states (20 atoms, 70 k-points, 560-point k-mesh for the density of states, spin-polarised): 36 s on 16 vCPUs (AMD EPYC).", "r²SCAN+SOC single point with density of states (20 atoms, 70 k-points, 560-point k-mesh for the density of states): 2.5 min on 16 vCPUs (AMD EPYC).", "Together these used 5.7 vCPU-hours."]}}